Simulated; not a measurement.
{"formula": "NaZnAsO4", "space_group": "P6_3", "property": "refractive index and optical absorption", "method": {"name": "r²SCAN by independent particles, moved to HSE06's gap, without excitons, local fields, phonons or spin–orbit coupling", "program": "dft", "known_error": "In our tests on 54 crystals with direct gaps over 1.2 eV, it missed the refractive index measured below the gap by 3% on average, while Abbe numbers were about a quarter too high, and absorption near the edge was often only half the measured."}, "notes": ["The remaining notes are on the crystal's structure and ground state.", "The gap in r²SCAN is typically 20 to 30% too narrow, by our tests."], "caution": "The crystal's structure or ground state is in some doubt; see the notes after the results.", "structure": {"cell": {"a": 8.976, "c": 8.203}, "sites": [["Na", "2a", 0, 0, 0], ["Na", "2b", "1/3", "2/3", 0.0115], ["Na", "2b", "1/3", "2/3", 0.4269], ["Zn", "6c", 0.0154, 0.3392, 0.3057], ["As", "6c", 0.028, 0.3417, 0.6991], ["O", "6c", 0.0996, 0.5703, 0.2212], ["O", "6c", 0.0969, 0.8749, 0.2058], ["O", "6c", 0.1317, 0.3957, 0.5186], ["O", "6c", 0.1836, 0.412, 0.8439]], "relaxed_in": "r²SCAN", "starting_structure": "a calculated one from the Materials Project"}, "values": {"refractive_index_at_long_wavelengths": 1.66, "electronic_permittivity": 2.75, "refractive_index_at_589_nm": 1.68, "refractive_index_at_589_nm_by_polarisation": {"across c": 1.69, "along c": 1.66}, "birefringence_at_long_wavelengths": 0.027, "birefringence_at_589_nm": 0.028, "abbe_number": 46, "onset_of_direct_absorption_at_1_per_μm_eV": 5.28, "onset_above_band_gap_eV": 0.31, "onset_of_direct_absorption_at_10_per_μm_eV": 5.83, "direct_absorption_at_589_nm_per_μm": 0, "efficiency_of_an_ideal_solar_cell_0.5_μm_thick_by_direct_absorption_percent": 0.0}, "ground_state": {"method": "r²SCAN", "program": "dft", "energy_above_hull_meV_per_atom": 0, "magnetic_order": "none"}, "notes_on_the_results": {"notes": ["Every transition is moved up by 1.30 eV, which makes the least direct gap 4.96 eV, as in HSE06. That is also its band gap.", "The transition across r²SCAN's least direct gap, at Γ, is forbidden or nearly so: its Kane energy 2|p|²/m is under 0.01 eV. The first transition at that point whose mean Kane energy is 1 eV or more lies 0.31 eV higher.", "Direct absorption that is under 1 per μm, but can still matter in a thick piece, begins at the least direct gap of 4.96 eV.", "Up to 12 eV, the mean ε₂, smoothed by 0.1 eV, has peaks of 1.6 at 7.9 eV and 1.9 at 9.0 eV.", "The onsets share the error of HSE06's gap. In our tests on crystals other than halides to which it gave 4 to 6 eV, HSE06 missed 14 measured band gaps by 0.4 eV on average, nearly always too narrow, and 28 edges of absorption by as much, either way.", "The remaining notes are on the crystal's structure and ground state.", "The crystal's relaxation moved far from the starting structure."]}, "run_times": {"this_property": ["HSE06 single point with band energies (42 atoms, 3×3×3 k-mesh, bands at 4 k-points): 62 s on 32 vCPUs (AMD EPYC).", "r²SCAN single point with independent-particle optics (42 atoms, 4×4×4 k-mesh, 303 bands, k·p interpolation between the k-points): 60 s on 16 vCPUs (AMD EPYC).", "r²SCAN single point with independent-particle optics (42 atoms, 4×4×4 k-mesh, 1 k-point for the optics, 72 empty bands): 35 s on 16 vCPUs (AMD EPYC).", "Together these used 58 vCPU-minutes."]}}